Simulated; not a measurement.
{"material": "amorphous Ba₃₇Zr₃₂La₃₁ oxide", "nominal_atomic_percent": {"Ba": 14.95, "La": 12.53, "O": 59.6, "Zr": 12.93}, "how_its_cells_were_made": "The learned potential PET-MAD-S 1.6 cooled 6 melts of about 101 atoms (starting temperature 4400 to 4500 K) at 96 to 99 K/ps, with its pressure corrected to DFT's, to 45% of their starting temperature, and then to 300 K in a few ps. VASP, in r²SCAN+rVV10 without spin, then relaxed each glass's atoms and volume at 0 K. Springs kept the hot anions from pairing. So fast a quench leaves more disorder than a real glass has, and the composition may really crystallise or unmix.", "cell": "Number 5 of 6. One cell's values scatter about the glass's.", "atoms_in_the_cell": {"Ba": 15, "La": 12, "O": 59, "Zr": 13}, "structure": {"method": "A learned potential's quench, last relaxed in r²SCAN+rVV10 by our DFT code.", "cubic_cell_side_angstrom": 12.05, "positions_angstrom": {"Ba": [[4.91, 8.16, 4.84], [9.78, 2.44, 11.58], [9.92, 8.08, 10.87], [7.36, 5.66, 1.06], [11.6, 4.1, 4.7], [4.64, 3.38, 3.94], [8.39, 9.02, 3.37], [1.67, 1.01, 5.59], [10.64, 10.95, 8.67], [11.47, 8.31, 5.63], [6.26, 9.84, 10.55], [7.91, 5.98, 5.07], [1.56, 0.45, 10.72], [2.03, 9.0, 11.38], [1.58, 2.71, 1.99]], "La": [[7.21, 4.48, 9.26], [6.84, 0.96, 9.12], [7.36, 11.85, 1.74], [11.39, 10.07, 1.46], [10.39, 5.65, 8.07], [7.69, 10.87, 6.48], [0.5, 5.07, 11.54], [5.57, 2.38, 12.04], [2.18, 9.71, 3.5], [10.56, 0.11, 4.37], [3.76, 2.83, 7.77], [3.84, 9.96, 7.79]], "O": [[8.49, 6.5, 9.38], [0.39, 4.57, 9.11], [5.82, 11.27, 8.12], [3.33, 1.36, 0.39], [1.78, 10.85, 1.3], [9.94, 10.55, 5.99], [6.95, 0.42, 11.43], [2.92, 7.62, 7.5], [2.92, 0.25, 3.38], [8.95, 1.94, 4.89], [4.59, 10.24, 2.86], [9.52, 4.39, 6.2], [2.51, 5.51, 0.7], [6.91, 4.13, 3.37], [0.09, 10.41, 3.94], [3.03, 5.04, 7.83], [5.3, 0.88, 2.39], [10.1, 7.07, 3.92], [9.8, 3.38, 8.78], [11.89, 7.36, 9.09], [2.45, 6.52, 10.31], [12.04, 1.77, 3.76], [8.33, 9.5, 8.85], [4.45, 1.37, 5.67], [0.32, 2.91, 11.87], [9.58, 11.25, 2.46], [3.29, 8.0, 1.96], [11.29, 2.03, 6.78], [2.44, 10.5, 9.32], [9.81, 8.24, 1.38], [11.57, 10.13, 11.25], [3.64, 10.52, 5.45], [2.36, 3.49, 5.75], [0.3, 5.23, 2.25], [0.61, 5.94, 6.59], [5.24, 7.48, 11.88], [9.61, 4.64, 2.71], [7.2, 2.84, 7.57], [7.51, 3.62, 11.32], [8.77, 0.58, 7.78], [5.49, 8.23, 8.48], [1.79, 1.85, 8.39], [5.09, 2.38, 9.69], [5.02, 5.41, 9.68], [0.44, 7.86, 1.95], [8.34, 1.96, 1.69], [5.08, 4.57, 0.56], [10.45, 5.84, 0.12], [11.33, 1.12, 9.73], [2.05, 7.35, 4.45], [6.26, 7.57, 2.79], [2.67, 4.93, 3.62], [4.49, 5.84, 5.82], [9.37, 7.33, 6.9], [6.62, 6.01, 7.44], [6.74, 11.33, 4.36], [7.0, 9.66, 1.02], [4.32, 10.32, 0.18], [7.12, 8.62, 6.04]], "Zr": [[4.78, 11.92, 4.36], [10.75, 6.54, 2.08], [4.13, 5.9, 11.49], [9.09, 2.49, 6.95], [7.7, 7.82, 7.91], [2.49, 5.54, 5.64], [3.63, 11.76, 1.45], [11.93, 2.58, 8.59], [4.69, 6.42, 7.92], [8.54, 3.09, 3.24], [5.21, 8.76, 1.5], [1.5, 6.41, 8.5], [1.99, 6.47, 2.47]]}}, "density": {"method": "The volume that VASP's r²SCAN+rVV10 gave after the learned potential's quench.", "known_error": "It was 4% from the measured density (root mean square) in 45 oxide glasses and dense films.", "g_per_cm3": 5.56}, "thermal_conductivity": {"method": "Calculated by the harmonic theory of Allen and Feldman, in r²SCAN+rVV10 without spin, by our plane-wave PAW DFT code. That relaxed the cell's atoms again at its volume, to 0.003 eV/Å, and found its force constants by perturbation theory, at 500 eV and Γ. They were interpolated to 4×4×4 wavevectors, with the long-ranged forces of the Born charges. A mode's diffusivity sums its couplings to the others by the heat flux, and we gave that sum's delta function a Gaussian's standard deviation of 0.83 meV, which is four spacings of the lower half of the modes. The modes have Bose–Einstein statistics, and the structure is frozen at every temperature. Anharmonicity, the long free paths of sound waves, any electrons' heat and a film's interfaces are left out.", "known_error": "It usually reads low, and it failed its check on films. For about 55 bulk oxide glasses at room temperature, it gave a median 0.8 of the measured value, and 0.65 to 1.1 for eight in ten. About a quarter of those were measured as diffusivities, which we multiplied by our own heat capacities. For 19 oxide and nitride films the median was 0.8 too, but that range was 0.5 to 1.6, and it predicted the changes between one laboratory's films no better than assuming none. In–Zn and In–Ga–Zn oxides read 0.45 to 0.75, and no oxide of Hf or Zr could be checked. Other temperatures are nearly unchecked, and the cold values can be much lower still, as Si₃N₄'s was at 100 K.", "at_300_k_w_per_m_k": 0.627, "along_x_y_and_z_at_300_k_w_per_m_k": [0.62, 0.619, 0.641], "by_temperature_w_per_m_k": {"100 K": 0.371, "150 K": 0.477, "200 K": 0.548, "250 K": 0.595, "300 K": 0.627, "400 K": 0.664, "500 K": 0.683, "600 K": 0.694}}, "dielectric_response": {"method": "Perturbation theory in r²SCAN+rVV10 by our DFT code, on a shifted 2×2×2 mesh, with the ions' part from the harmonic modes at Γ. One soft mode can dominate that part in a cell.", "known_error": "These weren't themselves checked against measurements. In 356 oxide cells both constants were a median 2% above those of a method in VASP, whose static constant erred by about 25% against measured oxides. That one was 1.6 to 1.8 times too high for five of nine films with much La or Zr, and only 0.4 to 0.6 of the four highest measured constants, those of Nb₂O₅, SrTa₂O₆, LaLuO₃ and a bismuth borate.", "electronic_dielectric_constant": 3.94, "static_dielectric_constant": 20.9, "mean_born_charges_e": {"Ba": 2.73, "La": 3.98, "O": -2.52, "Zr": 4.63}}, "run_times": ["r²SCAN+rVV10 relaxation, perturbation theory with a field and Allen–Feldman sums in our DFT code (99 atoms): 696 s on 16 vCPUs (AMD EPYC)."]}